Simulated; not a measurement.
{"formula": "MgGa2SnAs4", "space_group": "I-42m", "property": "point defect", "of": {"defect": "Tb on Mg's site"}, "method": {"name": "r²SCAN+rVV10 supercell at one k-point, searched from several starting structures in PBEsol, corrected for its size, and set against HSE06's band edges, with the 4f electrons of Tb held in the core, as many as Tb³⁺ has", "program": "VASP 6.6.1, with our DFT code for the band edges and the permittivity, and pydefect 0.10.1 for the correction", "known_error": "This sort of defect wasn't checked systematically, but donors' levels deeper than 0.1 eV were 0.4 eV from measured ones on average, and anion vacancies' 0.6 eV; any level at which the 4f shell of Tb gains or loses an electron is missing, and so is any charge that needs one; formation energies were 0.5 eV off for Schottky and Frenkel pairs, nearly all in halides, and a like calculation of neutral oxygen vacancies was 0.8 eV off."}, "notes": ["Charges from +1 to −1 were calculated, in a supercell of 48 atoms whose images lie 10.9 Å apart. There, at one mean-value k-point, away from Γ, VASP relaxed twelve defect structures with PBEsol, and then, with r²SCAN+rVV10, the best at each charge that the defect held. A relaxation stops, often at its first step in the second functional, once it is predicted to gain under 4 meV more in the first or 8 meV in the second, and that gain is counted. One that runs out of steps may have up to 50 meV left. The size correction (after Kumagai and Oba) uses a static permittivity of 13.2 to 13.4 by axis.", "Only the nearest neighbours are listed, so longer bonds may be left out.", "The remaining notes are on the crystal's structure and ground state.", "With spin–orbit coupling a gap in r²SCAN+rVV10 is usually too narrow, so it needn't be nearer the real one than the gap without."], "caution": "The crystal's structure or ground state is in some doubt; see the notes after the results.", "structure": {"cell": {"a": 5.819, "c": 11.735}, "sites": [["Mg", "2a", 0, 0, 0], ["Ga", "4d", 0, 0.5, 0.25], ["Sn", "2b", 0, 0, 0.5], ["As", "8i", 0.2471, 0.2471, 0.1333]], "relaxed_in": "r²SCAN+rVV10", "starting_structure": "a calculated one from the Alexandria database"}, "values": {"host_band_gap_eV": 1.17, "stable_charges": [1, 0], "transition_levels": [{"charges": "+1/0", "above_valence_band_eV": 1.16, "below_conduction_band_eV": 0.01, "kind": "shallow donor"}], "formation_energy_with_fermi_level_at_valence_band_top_eV": {"+1": 1.41, "0": 2.57, "-1": 4.4}, "formation_energy_with_fermi_level_in_mid_gap_eV": 1.99, "growth_for_these_energies": {"favours_the_defect": "most", "chemical_potentials_from_elements_at_0_K_eV": {"Tb": -3.5, "Mg": -1.25}, "in_equilibrium_with": ["the phases into which the crystal would decompose, in its place", "solid MgSnAs₂ from the Materials Project", "solid SnAs from the Materials Project", "solid TbAs from the Materials Project"]}}, "ground_state": {"method": "r²SCAN+rVV10", "program": "our DFT code", "energy_above_hull_meV_per_atom": 24, "magnetic_order": "none"}, "notes_on_the_results": {"notes": ["Aligned by the mean electrostatic potential, HSE06's valence-band top lies 0.17 eV below r²SCAN+rVV10's, and its conduction-band bottom 0.19 eV above r²SCAN+rVV10's, whose gap is 0.81 eV with the supercell's settings. These values leave out spin–orbit coupling, which narrows the ground state's gap by 0.10 eV. Unless it is said below, a deep level stays put while those edges move, so its depth changes by that edge's shift.", "The level (+1/0) is shallow: no deeper state of its electron was found by a search that began in PBEsol, and a hydrogen-like model with a calculated band mass of 0.086 free-electron masses binds it by under 0.01 eV. No negative state was found to be stable in the gap (though the crossing (+1/−1) lies only 0.33 eV inside the conduction band).", "At a charge of +1, it has 4 As at 2.74 Å, where Mg had 4 As at 2.57 Å.", "At a charge of −1 it or the atoms near it can rearrange, but the best such structure that was found misses being stable by 0.66 eV where it comes nearest: it has 4 As at 2.76 to 2.83 Å and 1 Sn at 3.14 Å, where Mg had 4 As at 2.57 Å, and lies 0.8 Å off the site, and one As atom has moved 1.1 Å away from the defect's site.", "These energies put the crystal 24 meV per atom above its competing phases of other formulas, which is within the functional's error, so it is taken as level with them, which narrows the chemical potentials' range or fixes them.", "The 4f electrons of Tb are held in the core, so any band edge, level or trapping that they would bring is left out. At a charge of −1 the extra electrons spread widely from each of the search's usual starting structures that settled in PBEsol, whose conduction band lies too low. So four distorted starting structures were relaxed again at a k-point where that band lies 0.41 eV higher. The lowest structure that kept those electrons localised was relaxed in r²SCAN+rVV10 at the usual k-point, and kept them there too.", "The remaining notes are on the crystal's structure and ground state.", "At its size, the gap in r²SCAN+rVV10 is typically 20 to 40% too narrow, by our tests, and can be under half the real one."]}, "run_times": {"this_property": ["Our DFT code, r²SCAN single point, 2 runs (8 atoms): 5 s (75 k-points) and 13 s (200 k-points) on 4 vCPUs (Intel Xeon).", "Our DFT code, r²SCAN single point with band energies, 3 runs (8 atoms): from 6 s (5×5×5 k-mesh, bands at 4 k-points) to 12 s (147 k-points, bands at 70 k-points) on 4 vCPUs, summing to 28 s.", "Our DFT code, HSE06 single point with band energies (8 atoms, 75 k-points, bands at 1 k-point): 58 s on 16 vCPUs (Intel Xeon).", "Our DFT code, r²SCAN DFPT Γ-point phonons, permittivity and Born charges with their ground state (8 atoms, 147 k-points, further k-points of its own for the field's response): 62 s on 16 vCPUs (AMD EPYC).", "pydefect, finite-size charge corrections, 12 runs: 2 to 3 s each on 4 vCPUs (Intel Xeon), summing to 25 s.", "Its runs, timed or not, include those on the perfect crystal, and any on an element, but not those behind its hull of competing phases."]}}